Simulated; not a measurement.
{"formula": "YTiAs", "space_group": "P4/nmm", "property": "surface energy and work function", "of": {"face": "(1 0 0)", "termination": "half a plane of YTiAs, with YTiAs at 1.98 Å beneath it as cut"}, "method": {"name": "r²SCAN on a slab", "program": "dft"}, "notes": ["The cut leaves half of one plane on each side, and a face that ends in a whole plane can have very different values.", "The slab is bare and stoichiometric. A learned potential (PET-OMat) chose its cut and starting positions, from which r²SCAN relaxed it."], "caution": "Some of these results are doubtful; see the notes after them.", "structure": {"origin_choice": 2, "cell": {"a": 3.956, "c": 7.737}, "sites": [["Y", "2c", 0.25, 0.25, 0.3533], ["Ti", "2a", 0.75, 0.25, 0], ["As", "2c", 0.25, 0.25, 0.7607]], "relaxed_in": "r²SCAN", "starting_structure": "a calculated one from the Alexandria database", "slab": {"atoms": 36, "thickness_A": 11.9, "surface_cell": {"a": 3.96, "b": 15.47, "gamma": 90.0}}}, "values": {"surface_energy_J_per_m2": null, "work_function_eV": null}, "ground_state": {"method": "r²SCAN", "program": "dft", "energy_above_hull_meV_per_atom": 75, "magnetic_order": "ferromagnetic", "kind_of_order_is_decided_in_this_method": false}, "notes_on_the_results": {"notes": ["Those differ slightly, which adds to the error of any difference between the runs, and can by itself fail a check.", "The slab, or the cell that it's set against, may not have kept the crystal's state of spins and orbitals. So its figures are unreliable, and none is given as a value.", "The cut breaks 16.3 Y–As (2.93 to 3.15 Å), 6.5 Ti–As (2.71 Å), 6.5 Ti–Ti (2.80 Å), 6.5 Y–Ti (3.37 Å) and 6.5 Y–Y (3.60 Å) bonds per nm², for the two new faces together.", "The remaining notes are on the crystal's structure and ground state.", "The magnetic order is undecided, since the lowest states are too close to rank with confidence. DFT often gives a metal weak moments that the real one lacks, so this one's may not be real."], "on_the_method": {"known_error": "None applies, since it gives no value."}}, "run_times": {"this_property": ["The learned potential PET-OMat, first guess at the structure, which DFT may not use (6 atoms): 7 s on 4 vCPUs (Intel Xeon).", "The learned potential PET-OMat, screening and relaxations of candidate slabs, 3 runs (at most 96 atoms): from 29 s (1 face) to 69 s (12 faces) on 16 vCPUs (AMD EPYC), summing to 2.3 min.", "r²SCAN relaxation in a fixed cell (12 atoms, 100 k-points, spin-polarised, cell with vacuum, 5 steps): 14 s on 16 vCPUs (AMD EPYC).", "r²SCAN single point, 9 runs (spin-polarised): from 12 s (6 atoms, 1,764 k-points) to 3.9 min (36 atoms, 56 k-points, cell with vacuum) on 16 vCPUs, summing to 11 min.", "r²SCAN relaxation in a fixed cell, 4 runs (spin-polarised, cell with vacuum): from 5.0 min (18 atoms, 50 k-points, 4 steps) to 20 min (36 atoms, 30 k-points, 5 steps) on 16 vCPUs, summing to 38 min.", "Together these used 14 vCPU-hours.", "These runs were for 5 cuts of its faces together."]}}